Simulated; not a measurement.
{"formula": "Ag3ZrCl7", "space_group": "Cm", "property": "Bader charges", "method": {"name": "r²SCAN+rVV10, with Bader's analysis of the density", "program": "our DFT code", "known_error": "In our tests on over 100 crystals, our DFT code's and VASP's mean charges of an element differed by 0.01 e in the median, and by about 0.3 e at most, in perchlorates, where our DFT code's match a calculation with all the electrons."}, "notes": ["Sites are numbered by element in the order of the structure's list, and are given only where an element's atoms differ by 0.05 e or more.", "A Bader charge is not an oxidation state: in a salt it's usually smaller, and in an alloy it also counts how the atoms share the space.", "Our own script averages the atoms' charges, and gives any maximum of the density on a bond between two like atoms of a non-metal or metalloid to those atoms.", "The remaining notes are on the crystal's structure and ground state.", "r²SCAN+rVV10 puts Cu's and Ag's filled d levels too high, so such a compound's gap is typically 1 to 2 eV too narrow, and can close."], "caution": "The crystal's structure or ground state is in some doubt; see the notes after the results.", "values": {"mean_charges_e": {"Ag": 0.6, "Zr": 2.43, "Cl": -0.61}, "charges_of_unlike_sites_e": {"Cl1": -0.51, "Cl2": -0.64, "Cl3": -0.61, "Cl4": -0.62, "Cl5": -0.62}, "mean_basin_volumes_Å3": {"Ag": 21.8, "Zr": 11.8, "Cl": 28.7}}, "structure": {"cell": {"a": 13.196, "b": 7.222, "c": 7.892, "beta": 131.2}, "sites": [["Ag", "2a", 0, 0, 0], ["Ag", "4b", 0.0753, 0.2011, 0.6285], ["Zr", "2a", 0.6637, 0, 0.3327], ["Cl", "2a", 0.1713, 0, 0.9596], ["Cl", "2a", 0.7298, 0, 0.7267], ["Cl", "2a", 0.5845, 0, 0.963], ["Cl", "4b", 0.325, 0.2514, 0.4797], ["Cl", "4b", 0.4896, 0.24, 1.2297]], "relaxed_in": "r²SCAN+rVV10", "starting_structure": "a calculated one from the Alexandria database"}, "ground_state": {"method": "r²SCAN+rVV10", "program": "our DFT code", "energy_above_hull_meV_per_atom": 49, "magnetic_order": "none"}, "notes_on_the_results": {"notes": ["The remaining notes are on the crystal's structure and ground state.", "The crystal's relaxation moved far from the starting structure."]}, "run_times": {"this_property": ["Our DFT code, r²SCAN+rVV10 single point with Bader charges (11 atoms, 144 k-points): 27 s on 16 vCPUs (Intel Xeon)."]}}